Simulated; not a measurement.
{"formula": "Zr5Pb3Sn", "space_group": "P6_3/mcm", "property": "Mössbauer parameters", "of": {"nucleus": "119Sn"}, "method": {"name": "r²SCAN", "program": "dft", "known_error": "In our tests its isomer shifts missed 27 measured ones by 0.12 mm/s on average, and its splittings were typically a quarter off, and too large for tin(II)."}, "notes": ["The parameters are for atoms at rest. Velocities are for the γ ray of 23.87 keV. The splitting has the sign of eQVzz, for the excited level's tabulated quadrupole moment Q of −132 mb (Stone, IAEA, INDC(NDS)-0833, 2021).", "The isomer shift is against CaSnO₃ or SnO₂, from the density at the nucleus by a straight line that is fitted to the measured shifts of 27 sites. How well it ranks similar crystals hasn't been tested.", "Spin–orbit coupling is left out, which can move the gradients at and beside Pb and Sn. In our tests it moved some heavy elements' by next to nothing, and Bi's in Bi₂Se₃ by over half."], "structure": {"cell": {"a": 8.925, "c": 6.017}, "sites": [["Zr", "4d", "1/3", "2/3", 0], ["Zr", "6g", 0.2776, 0, 0.25], ["Pb", "6g", 0.6134, 0, 0.25], ["Sn", "2b", 0, 0, 0]], "relaxed_in": "r²SCAN", "starting_structure": "a calculated one from the Materials Project"}, "values": {"sites": {"Sn": {"isomer_shift_mm_per_s": 1.89, "quadrupole_splitting_mm_per_s": -1.47, "Vzz_1e21_V_per_m2": 17.8, "asymmetry": 0, "Vzz_axis": "along c (towards a neighbouring Sn)"}}}, "ground_state": {"method": "r²SCAN", "program": "dft", "energy_above_hull_meV_per_atom": 0, "magnetic_order": "none"}, "notes_on_the_results": {"notes": ["By Löwdin's projections, Sn's valence shell holds 1.32 s and 2.95 p electrons, of which the p orbital along the axis of Vzz holds 0.85 electrons, and the two across it 1.05 each on average. These counts move charge from anions to cations, so they compare only between sites with like neighbours, and to about 0.03 electron. In our tests an imbalance of under 0.2 electron followed the gradient poorly. In a few test crystals an s electron was worth about +3.6 mm/s of shift, and a p electron −0.4."]}, "run_times": {"this_property": ["r²SCAN single point with electric field gradients, 2 runs (18 atoms): 14 s (539 k-points) and 14 s (288 k-points) on 16 vCPUs (AMD EPYC).", "r²SCAN single point (18 atoms, 288 k-points): 18 s on 16 vCPUs (AMD EPYC).", "Together these used 12 vCPU-minutes."]}}